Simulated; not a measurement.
{"material": "amorphous Si₆₈Ge₂₀B₁₂ oxide", "family": "silicate glasses and oxynitrides", "design": {"base": "Si", "second": "Ge", "second_percent": 20, "third": "B", "third_percent": 12, "fourth": null, "fourth_percent": 0, "nitrogen": 0}, "nominal_atomic_percent": {"B": 4.08, "Ge": 6.8, "O": 65.99, "Si": 23.13}, "method": "One cell of this glass, which learned potentials quenched from the melt and DFT then relaxed. One cell's values scatter about the glass's. Springs kept the hot anions from pairing. So fast a quench leaves more disorder than a real glass has, and the composition may really crystallise or unmix. VASP then calculated the cells in r²SCAN+rVV10 at one k-point, without spin. A cell counts as relaxed if no force is over 0.15 eV/Å. A learned potential proposes how the ions follow a strain or a field, and directions in which it slides are pinned. That can leave one cell's modulus a fifth too high. The moduli are Voigt's averages, an upper bound. Neighbours are counted within 1.32 times the cation's usual distance to its three nearest anions, and their means are over the cations. The mean bond length averages each kind of bond's median. The formation energy is from the elements' crystals and molecules, whose runs had their own cutoff and k-meshes, with no correction. The electrons' responses are plain r²SCAN's. The spectrum is of independent electrons on a finer mesh, with the empty bands raised by HSE06's shift. Tauc's line is fitted where α is 30,000 to 100,000 per cm, and no gap is given where it ends well below the cells' lowest transitions. The index is at 633 nm, from ε∞ in a finite field, with that spectrum's dispersion.", "check_against_measurements": {"summary": "Against measurements on dense films and bulk glasses of oxides and oxynitrides, this method's mean error, and its root-mean-square error in a change, were: density 1% low and 5% (45 cases); Young's modulus 18% low and 21% (29 cases); index 1% high and 3% (34 cases); dielectric constant κ 3% low and 37% (76 cases); Tauc gap 13% low and 23% (31 cases, and 1 with no value). Over amorphous materials of all sorts, they were 1% high and 2% for 50 bond lengths, and 1% high and 13% for 53 coordination numbers. No formation energy or thermal conductivity was compared.", "properties": {"density": {"bar": "met", "least_change_taken_as_resolved": "12%"}, "Young's modulus": {"bar": "missed, with an error in a change of 21% (23% among films), against a bar of 11% and 64% for predicting no change", "least_change_taken_as_resolved": "26%"}, "refractive index": {"bar": "missed, with an error in a change of 4.1% among films, against a bar of 3.5% and 19% for predicting no change", "least_change_taken_as_resolved": "7%"}, "dielectric constant κ": {"bar": "missed, with an error in a change of 37% (45% among films), against a bar of 15% and 90% for predicting no change", "least_change_taken_as_resolved": "45%"}, "Tauc gap": {"bar": "missed, with an error in a change of 23%, against a bar of 9% and 39% for predicting no change", "least_change_taken_as_resolved": "26%"}, "mean bond length": {"bar": "missed, with an error in a change of 2.7% among films, against a bar of 2% and 22% for predicting no change", "least_change_taken_as_resolved": "4%"}, "mean coordination number": {"bar": "missed, with an error in a change of 13% (15% among films), against a bar of 10% and 69% for predicting no change", "least_change_taken_as_resolved": "17%"}}}, "atoms_in_the_cell": {"B": 4, "Ge": 6, "O": 64, "Si": 23}, "density_g_per_cm3": 2.406, "youngs_modulus_gpa": 53.866, "mean_coordination": 3.879, "mean_bond_length_angstrom": 1.617, "formation_energy_ev_per_atom": -2.69, "static_dielectric_constant": 3.908, "refractive_index": 1.477, "tauc_gap_ev": 6.64, "bulk_modulus_gpa": 32.951, "shear_modulus_gpa": 21.94, "electronic_dielectric_constant": 2.158, "hse06_gap_between_levels_at_gamma_ev": 6.445, "failures": [], "structure_from_the_learned_potential": {"cubic_cell_side_angstrom": 11.436, "positions_angstrom": {"B": [[5.185, 9.679, 5.595], [4.312, 9.655, 0.731], [0.694, 1.049, 5.926], [0.639, 6.711, 4.892]], "Ge": [[4.433, 2.8, 9.157], [1.44, 7.402, 2.394], [0.627, 3.401, 10.651], [6.151, 4.551, 4.804], [7.879, 4.538, 0.639], [0.079, 6.515, 11.15]], "O": [[4.322, 1.405, 10.178], [1.447, 4.124, 6.682], [11.153, 6.062, 5.704], [3.928, 10.513, 9.059], [6.294, 10.431, 5.248], [9.966, 7.311, 11.31], [1.16, 8.991, 1.719], [3.663, 10.759, 0.255], [9.376, 2.613, 3.968], [4.079, 4.847, 1.344], [5.313, 9.065, 0.046], [9.382, 9.249, 9.622], [11.164, 0.11, 5.83], [4.68, 4.826, 3.918], [0.377, 7.425, 3.786], [1.753, 3.526, 0.525], [10.952, 11.279, 9.191], [2.053, 1.708, 2.337], [5.238, 8.155, 9.09], [6.269, 4.009, 0.295], [9.371, 10.032, 4.655], [8.612, 4.715, 10.515], [1.388, 1.394, 4.804], [11.413, 10.83, 0.29], [6.003, 2.946, 8.404], [4.881, 9.419, 6.888], [3.431, 2.655, 7.722], [1.014, 1.603, 7.128], [4.36, 9.21, 4.598], [1.453, 3.263, 9.158], [0.156, 8.904, 8.17], [11.341, 3.248, 2.392], [9.051, 6.721, 8.908], [6.595, 5.518, 8.94], [11.23, 4.921, 10.494], [7.421, 7.815, 10.65], [4.154, 4.207, 10.166], [0.259, 11.283, 2.862], [8.654, 0.952, 5.82], [2.249, 4.244, 3.061], [0.78, 6.237, 1.272], [8.87, 7.631, 3.498], [7.456, 0.826, 3.562], [7.457, 9.735, 2.93], [1.067, 6.369, 8.033], [8.832, 3.355, 1.494], [5.203, 11.142, 2.985], [5.8, 4.839, 6.482], [7.794, 5.972, 1.654], [7.298, 5.725, 4.26], [2.671, 10.885, 3.615], [3.011, 6.754, 2.831], [5.207, 6.456, 11.143], [6.905, 2.962, 4.918], [1.877, 0.407, 10.157], [11.191, 1.896, 10.838], [9.695, 5.135, 3.239], [3.942, 9.161, 1.956], [9.98, 9.525, 2.099], [1.906, 6.503, 5.449], [1.153, 7.585, 10.26], [9.455, 10.27, 7.261], [8.256, 4.287, 7.8], [2.752, 8.366, 8.225]], "Si": [[4.194, 9.108, 8.306], [0.292, 0.388, 10.494], [3.542, 5.201, 2.816], [8.084, 1.882, 4.603], [1.061, 5.664, 6.599], [9.625, 11.071, 5.873], [9.827, 3.592, 2.77], [8.945, 7.805, 10.14], [11.427, 10.138, 1.746], [8.951, 9.227, 3.309], [4.006, 10.084, 3.274], [1.831, 2.892, 7.656], [10.371, 9.923, 8.541], [5.806, 7.831, 10.567], [6.581, 4.323, 7.792], [3.45, 0.045, 10.255], [1.289, 7.849, 8.658], [8.418, 6.135, 3.165], [1.49, 3.205, 2.088], [1.581, 0.598, 3.404], [4.932, 4.893, 11.421], [6.629, 10.896, 3.695], [8.237, 5.339, 9.078]]}}, "structure_relaxed_by_dft": {"cubic_cell_side_angstrom": 11.404, "positions_angstrom": {"B": [[5.181, 9.657, 5.583], [4.286, 9.631, 0.73], [0.684, 1.035, 5.918], [0.62, 6.707, 4.873]], "Ge": [[4.422, 2.799, 9.132], [1.44, 7.397, 2.394], [0.637, 3.398, 10.614], [6.137, 4.535, 4.798], [7.852, 4.505, 0.636], [0.09, 6.502, 11.13]], "O": [[4.313, 1.413, 10.167], [1.446, 4.106, 6.648], [11.107, 6.035, 5.687], [3.903, 10.489, 9.042], [6.286, 10.412, 5.221], [9.943, 7.292, 11.314], [1.156, 8.978, 1.698], [3.627, 10.734, 0.263], [9.354, 2.605, 3.976], [4.051, 4.835, 1.343], [5.3, 9.059, 0.049], [9.363, 9.234, 9.625], [11.121, 0.095, 5.822], [4.667, 4.81, 3.913], [0.359, 7.432, 3.773], [1.766, 3.51, 0.518], [10.913, 11.261, 9.133], [2.078, 1.695, 2.333], [5.227, 8.135, 9.067], [6.238, 3.994, 0.275], [9.338, 10.0, 4.624], [8.61, 4.683, 10.491], [1.375, 1.385, 4.793], [11.376, 10.801, 0.262], [6.0, 2.942, 8.396], [4.875, 9.421, 6.875], [3.437, 2.628, 7.685], [1.008, 1.589, 7.119], [4.36, 9.169, 4.587], [1.483, 3.263, 9.131], [0.15, 8.874, 8.149], [11.314, 3.202, 2.37], [9.058, 6.709, 8.901], [6.597, 5.515, 8.932], [11.205, 4.917, 10.454], [7.404, 7.789, 10.638], [4.123, 4.217, 10.122], [0.249, 11.264, 2.838], [8.614, 0.933, 5.815], [2.231, 4.237, 3.064], [0.795, 6.212, 1.281], [8.845, 7.606, 3.49], [7.437, 0.828, 3.537], [7.423, 9.701, 2.894], [1.059, 6.347, 8.014], [8.792, 3.318, 1.502], [5.17, 11.107, 2.965], [5.794, 4.839, 6.474], [7.769, 5.946, 1.643], [7.304, 5.681, 4.249], [2.646, 10.826, 3.621], [3.007, 6.749, 2.845], [5.181, 6.451, 11.128], [6.876, 2.939, 4.922], [1.862, 0.436, 10.113], [11.142, 1.906, 10.789], [9.695, 5.117, 3.203], [3.914, 9.117, 1.95], [9.941, 9.5, 2.068], [1.896, 6.5, 5.434], [1.165, 7.576, 10.243], [9.409, 10.203, 7.233], [8.251, 4.281, 7.773], [2.746, 8.344, 8.191]], "Si": [[4.186, 9.09, 8.285], [0.276, 0.401, 10.442], [3.525, 5.193, 2.818], [8.061, 1.87, 4.599], [1.054, 5.647, 6.577], [9.585, 11.022, 5.855], [9.807, 3.563, 2.761], [8.929, 7.787, 10.139], [11.386, 10.118, 1.72], [8.918, 9.196, 3.279], [3.984, 10.037, 3.268], [1.836, 2.878, 7.625], [10.332, 9.892, 8.516], [5.79, 7.818, 10.549], [6.577, 4.32, 7.782], [3.429, 0.059, 10.234], [1.291, 7.827, 8.636], [8.409, 6.11, 3.146], [1.498, 3.187, 2.081], [1.577, 0.591, 3.394], [4.902, 4.886, 11.388], [6.605, 10.868, 3.661], [8.244, 5.324, 9.059]]}}, "run_times": ["melt and quench on the learned potential PET-MAD-S 1.6 (with VASP's single points, to correct its pressure), 6 runs (97 to 100 atoms): 5,039 to 9,096 s each on 4 vCPUs (AMD EPYC).", "r²SCAN+rVV10 relaxation in VASP, 6 runs (97 to 100 atoms): 554 to 1,550 s each on 16 vCPUs (AMD EPYC, Intel Xeon).", "r²SCAN response to a field in VASP, 4 runs (97 to 100 atoms): 1,695 to 2,457 s each on 16 vCPUs (AMD EPYC).", "r²SCAN response to a field in VASP (again, by damped steps, as the Born charges had missed their sum rule) (100 atoms): 3,336 s on 16 vCPUs (AMD EPYC).", "r²SCAN+rVV10 force constants in VASP, 4 runs (97 to 100 atoms): 1,231 to 1,546 s each on 16 vCPUs (AMD EPYC).", "r²SCAN+rVV10 elastic constants in VASP, 6 runs (97 to 100 atoms): 1,417 to 2,894 s each on 16 vCPUs (AMD EPYC, Intel Xeon).", "HSE06 levels in VASP, 4 runs (97 to 100 atoms): 197 to 243 s each on 16 vCPUs (AMD EPYC).", "r²SCAN optical spectrum in VASP, 4 runs (97 to 100 atoms): 839 to 1,154 s each on 16 vCPUs (AMD EPYC)."]}